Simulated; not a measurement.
{"formula": "Co2RhGa3", "space_group": "P4/mmm", "property": "relaxed structure and formation energy", "method": {"name": "r²SCAN", "program": "dft", "known_error": "On magnetic metals in our tests, it missed measured formation enthalpies by 0.08 eV per atom and volumes by 2% on average. Its competing phases and elements may have used any of our builds. Put on one zero, their energies agreed within 0.13 meV per atom in nine of ten, but about one magnetic run in fifty ended in another state."}, "notes": ["A learned potential took the relaxation's first steps, and DFT finished it. No distortion of lower symmetry was looked for, except any that an order of spins or orbitals brings, so the crystal may be unstable against one.", "The hull is built from a list of measured and predicted phases of these elements, in the same method. Most of those were relaxed by a learned potential and then loosely by DFT, which in a few left the potential's cell as it was.", "In our tests the cohesive energies of 22 transition metals missed by 0.4 eV per atom on average, and a compound carries its elements' errors in proportion.", "The states at the Fermi level are averaged over about 0.1 eV.", "A label such as Ga1 counts that element's sites, in the structure's order.", "The formation energy is relative to ferromagnetic fcc Co (lower in r²SCAN than its usual form), fcc Rh and α-Ga.", "Our list of phases has no other structure of this formula, so none was compared.", "r²SCAN puts the magnetic metals Cr, Fe and Co too low in energy beside many of their compounds, so one that has been made can seem unstable, most of all where that element is among its competing phases. In our tests, the formation energies of CoSb, Co₂P, Zr₂Co, HfCo₂, FeGe, FeSi and Cr₃Si lay about 0.1 to 0.2 eV per atom above measured ones, but those of Pt's alloys with Cr or Fe (CrPt₃, FePt, FePt₃ and Fe₃Pt) lay about as far below.", "r²SCAN can give a metal moments that are too large, or that the real one lacks, and can choose the wrong order."], "values": {"formation_energy_eV_per_atom": -0.363, "energy_above_hull_meV_per_atom": 5, "cohesive_energy_eV_per_atom": 4.27, "band_gap_eV": 0.0, "states_at_fermi_level_per_eV_per_atom": 0.24, "unenhanced_sommerfeld_coefficient_mJ_per_K2_per_mol_of_atoms": 0.56, "density_g_per_cm3": 9.68, "volume_Å3_per_atom": 12.3, "magnetic_order": "antiferromagnetic", "kind_of_order_is_decided_in_this_method": true, "net_moment_μB_per_formula_unit": 0.0, "dimensions_of_bonding": 3, "is_polar": false, "nearest_neighbours_Å": {"Co–Ga": 2.48, "Rh–Ga": 2.59}, "neighbours": {"Co": "8 Ga (4 at 2.48 and 4 at 2.49 Å), 1 Co at 2.76 Å and 1 Rh at 2.91 Å", "Rh": "8 Ga at 2.59 Å, 2 Co at 2.91 Å and 4 Rh at 2.93 Å", "Ga1": "8 Co at 2.49 Å and 6 Ga (2 at 2.74 and 4 at 2.93 Å)", "Ga2": "4 Co at 2.48 Å, 4 Rh at 2.59 Å and 5 Ga (1 at 2.74 and 4 at 2.93 Å)"}, "lowest_mixture_of_other_formulas": [{"formula": "CoGa", "space_group": "Pm-3m", "share_of_atoms": 0.667, "formation_energy_eV_per_atom": -0.189, "structure_is_from": "the Materials Project"}, {"formula": "RhGa", "space_group": "Pm-3m", "share_of_atoms": 0.333, "formation_energy_eV_per_atom": -0.727, "structure_is_from": "the Materials Project"}], "energy_above_that_mixture_meV_per_atom": 5}, "structure": {"cell": {"a": 2.934, "c": 8.57}, "sites": [["Co", "2g", 0, 0, 0.3392], ["Rh", "1a", 0, 0, 0], ["Ga", "1d", 0.5, 0.5, 0.5], ["Ga", "2h", 0.5, 0.5, 0.1805]], "relaxed_in": "r²SCAN", "before_relaxation": {"source": "a calculated one from the Alexandria database", "space_group": "P4/mmm", "cell": {"a": 2.95, "c": 8.722}, "sites": [["Co", "2g", 0, 0, 0.3392], ["Rh", "1a", 0, 0, 0], ["Ga", "1d", 0.5, 0.5, 0.5], ["Ga", "2h", 0.5, 0.5, 0.1808]]}}, "notes_on_the_results": {"notes": ["The relaxed crystal is itself among the listed phases, one from Alexandria.", "Its electrons could fill whole bands, but these overlap the next by at least 1.78 eV."]}, "run_times": {"relaxation_and_ground_state": ["The learned potential PET-OMat, first guess at the structure, which DFT may not use (6 atoms): 12 s on 4 vCPUs (AMD EPYC).", "r²SCAN single point, 14 runs: from 6 s (6 atoms, 588 k-points, light settings) to 30 s (12 atoms, 400 k-points, spin-polarised, light settings) on 4 vCPUs (AMD EPYC), summing to 4.2 min.", "r²SCAN single point, 5 runs (12 atoms, spin-polarised): from 10 s to 14 s (both of those: 400 k-points, light settings) on 16 vCPUs (AMD EPYC), summing to 60 s.", "r²SCAN relaxation, 2 runs (6 atoms, 486 k-points, spin-polarised, 5 steps): 18 to 24 s each on 4 vCPUs (AMD EPYC).", "r²SCAN relaxation, 2 runs (spin-polarised): 12 s (6 atoms, 1,152 k-points, 4 steps) and 15 s (12 atoms, 324 k-points, 8 steps) on 16 vCPUs (AMD EPYC).", "r²SCAN single point (12 atoms, 294 k-points, spin-polarised, light settings): 77 s on 4 vCPUs (AMD EPYC).", "r²SCAN single point with band energies (6 atoms, 1,152 k-points, bands at 288 k-points, spin-polarised): 20 s on 16 vCPUs (AMD EPYC).", "Together these used 54 vCPU-minutes."]}}